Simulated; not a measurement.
{"formula": "RuIr6Cu", "space_group": "P4/mmm", "property": "Bader charges", "method": {"name": "r²SCAN, with Bader's analysis of the density", "program": "our DFT code", "known_error": "In our tests on over 100 crystals, our DFT code's and VASP's mean charges of an element differed by 0.01 e in the median, and by about 0.3 e at most, in perchlorates, where our DFT code's match a calculation with all the electrons."}, "notes": ["Sites are numbered by element in the order of the structure's list, and are given only where an element's atoms differ by 0.05 e or more.", "A Bader charge is not an oxidation state: in a salt it's usually smaller, and in an alloy it also counts how the atoms share the space.", "Our own script averages the atoms' charges, and gives any maximum of the density on a bond between two like atoms of a non-metal or metalloid to those atoms.", "Electrons between the atoms, as in an electride, count as an atom's unless the density has a maximum there.", "The values leave out spin–orbit coupling."], "structure": {"cell": {"a": 3.817, "c": 7.615}, "sites": [["Ru", "1a", 0, 0, 0], ["Ir", "1c", 0.5, 0.5, 0], ["Ir", "1d", 0.5, 0.5, 0.5], ["Ir", "4i", 0, 0.5, 0.2479], ["Cu", "1b", 0, 0, 0.5]], "relaxed_in": "r²SCAN", "starting_structure": "a calculated one from the Alexandria database"}, "values": {"mean_charges_e": {"Ru": 0.44, "Ir": -0.14, "Cu": 0.41}, "charges_of_unlike_sites_e": {"Ir1": -0.1, "Ir2": -0.17, "Ir3": -0.14}, "mean_basin_volumes_Å3": {"Ru": 12.2, "Ir": 14.9, "Cu": 9.6}}, "ground_state": {"method": "r²SCAN", "program": "our DFT code", "energy_above_hull_meV_per_atom": 70, "magnetic_order": "none"}, "run_times": {"this_property": ["Our DFT code, r²SCAN single point with Bader charges (8 atoms, 810 k-points): 37 s on 4 vCPUs (Intel Xeon)."]}}